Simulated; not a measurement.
{"formula": "Ca3InN3", "space_group": "Cmcm", "property": "surface energy and band edges", "of": {"face": "(0 0 1)", "termination": "Ca3InN3, with Ca3InN3 at 2.52 Å beneath it as cut"}, "method": {"name": "r²SCAN on a slab, with HSE06 for the band edges that are marked so", "program": "dft", "known_error": "In our tests on ten faces, ionisation energies were on average 0.4 eV off in HSE06 and 0.8 in r²SCAN, and up to 1.1 and 1.7 too low (MgO), and seven faces' affinities 0.3 and 0.4 eV off on average, and up to 0.9 and 1.2; the surface energy is untested."}, "notes": ["The cut breaks 12.6 Ca–N (2.52 to 2.53 Å) bonds per nm², for the two new faces together.", "The slab is bare and stoichiometric. A learned potential (PET-OMat) chose its cut and starting positions, from which r²SCAN relaxed it, with its middle held. A reconstruction may have been missed."], "caution": "The crystal's structure or ground state is in some doubt; see the notes after the results.", "structure": {"cell": {"a": 9.132, "b": 10.407, "c": 5.031}, "sites": [["Ca", "4c", 0, 0.1026, 0.25], ["Ca", "8g", 0.2464, 0.3791, 0.25], ["In", "4c", 0, 0.6707, 0.25], ["N", "4c", 0, 0.881, 0.25], ["N", "8g", 0.2227, 0.6233, 0.25]], "relaxed_in": "r²SCAN", "starting_structure": "a calculated one from the Open Quantum Materials Database", "slab": {"atoms": 56, "thickness_A": 20.1, "surface_cell": {"a": 6.92, "b": 6.92, "gamma": 97.5}}}, "values": {"surface_energy_J_per_m2": 0.68, "ionisation_energy_eV": 3.55, "electron_affinity_eV": 3.13, "ionisation_energy_hse06_eV": 3.89, "electron_affinity_hse06_eV": 2.95, "gap_at_face_eV": 0.42, "tensile_surface_stress_averaged_over_directions_N_per_m": 1.6, "outer_atoms_move_out_from_slab_middle_A": {"Ca": {"least": -0.1, "greatest": 0.01}, "In": 0.19, "N": {"least": -0.16, "greatest": -0.02}}}, "ground_state": {"method": "r²SCAN", "program": "dft", "energy_above_hull_meV_per_atom": 57, "magnetic_order": "none"}, "notes_on_the_results": {"notes": ["The remaining notes are on the crystal's structure and ground state.", "In r²SCAN, a gap as narrow as this crystal's is often half the real one, or less."]}, "run_times": {"this_property": ["The learned potential PET-OMat, first guess at the structure, which DFT may not use (14 atoms): 13 s on 4 vCPUs (AMD EPYC).", "The learned potential PET-OMat, screening and relaxations of candidate slabs, 3 runs (at most 128 atoms): from 46 s (1 face) to 5.6 min (12 faces) on 16 vCPUs (AMD EPYC), summing to 7.5 min.", "r²SCAN relaxation in a fixed cell, 8 runs (cell with vacuum): from 12 s (28 atoms, 15 k-points, 5 steps) to 66 s (70 atoms, 12 k-points, 4 steps) on 16 vCPUs, summing to 3.7 min.", "r²SCAN single point, 7 runs: from 11 s (14 atoms, 175 k-points) to 70 s (28 atoms, 24 k-points, cell with vacuum) on 4 vCPUs, summing to 4.3 min.", "r²SCAN single point, 8 runs (cell with vacuum): from 11 s (42 atoms, 9 k-points) to 54 s (70 atoms, 20 k-points) on 16 vCPUs, summing to 3.5 min.", "r²SCAN single point with band energies, 4 runs (cell with vacuum): from 38 s (42 atoms, 24 k-points, bands at 18 k-points) to 1.8 min (70 atoms, 20 k-points, bands at 20 k-points) on 16 vCPUs, summing to 3.8 min.", "r²SCAN single point with band energies, 2 runs (14 atoms, bands at 1 k-point): 15 s (64 k-points) and 17 s (90 k-points) on 4 vCPUs (Intel Xeon).", "HSE06 single point (14 atoms, 64 k-points): 18 s on 16 vCPUs (AMD EPYC).", "HSE06 single point, 4 runs (cell with vacuum): from 34 s (28 atoms, 8 k-points) to 59 s (42 atoms, 9 k-points) on 16 vCPUs (AMD EPYC), summing to 3.5 min.", "Together these used 6.3 vCPU-hours.", "These runs were for 4 cuts of its faces together."]}}